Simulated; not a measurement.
{"formula": "Na2TlPuO6", "space_group": "P2_1/c", "property": "effective masses", "method": {"name": "r²SCAN without spin–orbit coupling or phonons, as the bare bands' conductivity masses, averaged over each edge's carriers at 300 K", "program": "The DFT code and BoltzTraP2 26.3.1", "known_error": "We have no test on magnets or on f bands, whose masses depend strongly on the functional."}, "notes": ["A carrier's mass is the harmonic mean over directions.", "The distance to the next band is the least at one k-point, among the states within 0.1 eV of the edge.", "The masses are averaged over magnetic domains.", "The moments are held in their order, which a real crystal may have lost at 300 K. Another order, even of nearly the same energy, can halve or double a heavy mass.", "In reality an actinide's 5f bands are much changed by spin–orbit coupling and by correlation, which are left out, so the figures for any edge that is made of them are only a rough guide.", "The remaining notes are on the crystal's structure and ground state.", "A partly filled 5f shell has several states in r²SCAN, and a calculation can end in one that is up to 0.1 eV per atom above the lowest, with another gap and another ranking of the magnetic orders.", "r²SCAN puts the filled 5f levels of plutonium too high and the empty ones too low, so the real gap may be much wider than r²SCAN's, as it was by 1.5 to 2 eV in our tests of three dioxides.", "With spin–orbit coupling a gap in r²SCAN is usually too narrow, so it needn't be nearer the real one than the gap without.", "r²SCAN can choose the wrong magnetic order, or give one to a crystal that really has none."], "caution": "Some of these results are doubtful; see the notes after them.", "values": {"electron_mass_mₑ": 2.6, "electron_masses_by_direction_mₑ": {"at 6° from a": 2.1, "along b": 2.1, "at 6° from the normal to the ab plane": 4.5}, "electron_density_of_states_mass_mₑ": 2.5, "effective_density_of_conduction_states_at_300_K_per_cm3": 9.8e+19, "distance_to_the_next_conduction_band_of_its_spin_eV": 0.01, "hole_mass_mₑ": 2.7, "hole_masses_by_direction_mₑ": {"at 8° from the normal to the ab plane": 2.1, "along b": 3.0, "at 8° from a": 3.1}, "hole_density_of_states_mass_mₑ": 3.0, "effective_density_of_valence_states_at_300_K_per_cm3": 1.3e+20, "distance_to_the_next_valence_band_of_its_spin_eV": 0.0}, "structure": {"cell": {"a": 5.722, "b": 5.752, "c": 9.953, "beta": 123.49}, "sites": [["Na", "4e", 0.2171, 0.0394, 0.7335], ["Tl", "2a", 0, 0, 0], ["Pu", "2d", 0.5, 0, 0.5], ["O", "4e", 0.1421, 0.209, 0.4519], ["O", "4e", 0.2556, 0.7365, 0.4221], ["O", "4e", 0.3968, 0.0639, 0.2846]], "relaxed_in": "r²SCAN", "starting_structure": "a calculated one from the Alexandria database"}, "ground_state": {"method": "r²SCAN", "program": "dft", "energy_above_hull_meV_per_atom": 48, "magnetic_order": "antiferromagnetic"}, "notes_on_the_results": {"notes": ["The gap of these bands, 1.51 eV, is well under HSE06's, 2.68, so their edges may be other states than the real ones, or have other shapes.", "The magnetic cell is twice as large as the crystal's primitive cell. That folds the bands, so the next band can be the same one, brought from another wavevector.", "The remaining notes are on the crystal's structure and ground state.", "The ground state's moments on plutonium are the spins alone, without the orbital moments that spin–orbit coupling brings. The real moments on plutonium, and their order, may be quite different, or they may vanish.", "The ground state's band edges weren't searched for again with spin–orbit coupling, so its gap with that may be too wide."]}, "run_times": {"this_property": ["r²SCAN single point with band energies, 7 runs (40 atoms, 80 k-points, spin-polarised): from 5.1 min (bands at 50 k-points) to 9.8 min (bands at 267 k-points) on 16 vCPUs (Intel Xeon), summing to 55 min.", "BoltzTraP2, band interpolation and Boltzmann transport (40 atoms, 26 bands, 560 irreducible k-points): 9 s on 4 vCPUs (AMD EPYC).", "Together these used 15 vCPU-hours."]}}